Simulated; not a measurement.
{"formula": "CaSiO3", "space_group": "P-1", "property": "elastic stiffness", "method": {"name": "r²SCAN, from the stresses under strains of about 1% with the atoms relaxed, at 0 K", "program": "dft", "known_error": "In our tests of r²SCAN on semiconductors and insulators without moments, the bulk modulus was typically 6% from the measured one (167 crystals), and the shear modulus 4%, mostly too high (57)."}, "notes": ["The constants are the independent ones, in Voigt's notation, with x along a and y in the plane of a and b.", "The first three moduli are a polycrystal's, as Hill's means of Reuss's and Voigt's bounds, and they give the sound speeds and the Debye temperature. The hydrostatic bulk modulus is a single crystal's, in the limit of zero pressure. The minimum conductivity is Cahill's estimate of what vibrations alone would carry in the same solid fully disordered, at high temperature, and isn't the crystal's.", "An elastically stable crystal can still have unstable vibrations.", "The remaining notes are on the crystal's structure and ground state.", "The gap in r²SCAN is typically 20 to 30% too narrow, by our tests."], "values": {"bulk_modulus_GPa": 103, "shear_modulus_GPa": 50.8, "young_modulus_GPa": 131, "poisson_ratio": 0.29, "elastically_stable": true, "elastic_constants_GPa": {"C11": 191, "C12": 55.8, "C13": 55.6, "C22": 207, "C23": 71.6, "C33": 167, "C44": 67.0, "C55": 29.9, "C66": 45.1, "C14": -0.1, "C15": 4.9, "C16": -0.5, "C24": 3.1, "C25": -2.3, "C26": 2.5, "C34": 3.6, "C35": 11.4, "C36": 2.2, "C45": -0.3, "C46": 2.1, "C56": 0.3}, "density_g_per_cm3": 2.91, "hydrostatic_bulk_modulus_GPa": 102, "bulk_modulus_bounds_GPa": [102, 103], "shear_modulus_bounds_GPa": [47.8, 53.9], "universal_anisotropy_index": 0.66, "bulk_over_shear_modulus": 2.02, "young_moduli_along_x_y_z_GPa": [166, 169, 131], "linear_compressibilities_along_x_y_z_per_TPa": [3.41, 2.55, 3.89], "longitudinal_sound_speed_km_per_s": 7.65, "transverse_sound_speed_km_per_s": 4.18, "mean_sound_speed_km_per_s": 4.66, "debye_temperature_K": 586, "minimum_lattice_thermal_conductivity_W_per_m_K": 1.6}, "measured": ["Measured: Debye temperature 594 K (wollastonite, from elastic constants).", "Measured on CaSiO3 (cubic perovskite, Pm-3m): bulk modulus 236 GPa (300 K, isothermal, compression).", "Measured on CaSiO3 (perovskite, Pm-3m): bulk modulus 246 GPa (third-order Birch-Murnaghan fit, X-ray diffraction compression).", "Measured on CaSiO3 (perovskite, Pm-3m): bulk modulus 246 GPa (298 K, extrapolated to zero pressure (unquenchable phase), K0' fixed at 4, XRD compression).", "Measured: density 2.905 g/cm³ (wollastonite, triclinic).", "Measured: density 2.92 g/cm³ (wollastonite (triclinic), 293 K).", "Measured: longitudinal speed of sound 7.48 km/s (wollastonite).", "Measured: transverse speed of sound 4.26 km/s (wollastonite)."], "structure": {"cell": {"a": 7.075, "b": 7.319, "c": 7.926, "alpha": 103.42, "beta": 95.33, "gamma": 90.06}, "sites": [["Ca", "2i", 0.029, 0.2509, 0.0054], ["Ca", "2i", 0.2601, 0.9235, 0.6994], ["Ca", "2i", 0.2633, 0.4295, 0.7041], ["Si", "2i", 0.2302, 0.5461, 0.3152], ["Si", "2i", 0.2307, 0.112, 0.315], ["Si", "2i", 0.4434, 0.7764, 0.1032], ["O", "2i", 0.0346, 0.5634, 0.1983], ["O", "2i", 0.0357, 0.036, 0.1963], ["O", "2i", 0.2346, 0.1269, 0.5184], ["O", "2i", 0.2358, 0.6326, 0.5199], ["O", "2i", 0.2724, 0.3207, 0.2798], ["O", "2i", 0.2998, 0.7312, 0.9289], ["O", "2i", 0.3299, 0.2265, 0.902], ["O", "2i", 0.4063, 0.6292, 0.2296], ["O", "2i", 0.4074, 0.9877, 0.2276]], "relaxed_in": "r²SCAN", "starting_structure": "a measured one from the Crystallography Open Database"}, "ground_state": {"method": "r²SCAN", "program": "dft", "energy_above_hull_meV_per_atom": 0, "magnetic_order": "none"}, "run_times": {"this_property": ["r²SCAN relaxation in a fixed cell for the elastic constants, 6 runs (30 atoms, 48 k-points): from 8 s (5 steps) to 12 s (7 steps) on one H100 GPU, summing to 66 s.", "r²SCAN relaxation in a fixed cell for the elastic constants, 5 runs (30 atoms, 48 k-points): from 39 s to 1.9 min (both of those: 7 steps) on 16 vCPUs, summing to 6.1 min.", "r²SCAN relaxation in a fixed cell for the elastic constants, 2 runs (30 atoms, 48 k-points, 7 steps): 2.8 to 4.0 min each on 4 vCPUs (Intel Xeon 6975P-C).", "Together these used 2.1 vCPU-hours and 66 s of an H100."]}}